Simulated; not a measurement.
{"formula": "KInP2S7", "space_group": "C2", "property": "electric field gradients and quadrupole couplings", "method": {"name": "r²SCAN", "program": "dft", "known_error": "In our tests on 74 crystals, 83 quadrupole couplings of various elements lay typically 10% from the measured ones, and within 25% four times in five, though small ones can be far off."}, "notes": ["The gradients are for atoms at rest. Vzz is the tensor's principal value of largest size. A coupling is the size of eQVzz/h, for the isotope's tabulated quadrupole moment Q (Stone, IAEA, INDC(NDS)-0833, 2021). A site's number counts its element's sites in the structure's order.", "Spin–orbit coupling is left out, which can move the gradients at and beside In. In our tests it moved some heavy elements' by next to nothing, and Bi's in Bi₂Se₃ by over half.", "The remaining notes are on the crystal's structure and ground state.", "The gap in r²SCAN is typically 20 to 30% too narrow, by our tests."], "values": {"sites": {"K": {"Vzz_1e21_V_per_m2": 1.3, "asymmetry": 0.62, "isotope": "39K", "quadrupole_coupling_size_MHz": 1.9, "highest_NQR_line_MHz": 1.01}, "In": {"Vzz_1e21_V_per_m2": -2.4, "asymmetry": 0.2, "Vzz_axis": "at 20° to its shortest bond (to S)", "isotope": "115In", "quadrupole_coupling_size_MHz": 44.9, "highest_NQR_line_MHz": 7.45}, "P": {"Vzz_1e21_V_per_m2": 3.35, "asymmetry": 0.25}, "S1": {"Vzz_1e21_V_per_m2": -20.6, "asymmetry": 0.63, "isotope": "33S", "quadrupole_coupling_size_MHz": 34.5, "highest_NQR_line_MHz": 18.4}, "S2": {"Vzz_1e21_V_per_m2": 18.1, "asymmetry": 0.57, "isotope": "33S", "quadrupole_coupling_size_MHz": 30.3, "highest_NQR_line_MHz": 16.0}, "S3": {"Vzz_1e21_V_per_m2": 17.9, "asymmetry": 0.5, "isotope": "33S", "quadrupole_coupling_size_MHz": 30.1, "highest_NQR_line_MHz": 15.7}, "S4": {"Vzz_1e21_V_per_m2": 18.7, "asymmetry": 0.48, "isotope": "33S", "quadrupole_coupling_size_MHz": 31.3, "highest_NQR_line_MHz": 16.2}}}, "structure": {"cell": {"a": 8.796, "b": 10.097, "c": 6.415, "beta": 98.08}, "sites": [["K", "2a", 0, 0, 0], ["In", "2b", 0, 0.5846, 0.5], ["P", "4c", 0.2003, 0.2471, 0.586], ["S", "2b", 0, 0.1257, 0.5], ["S", "4c", 0.1493, 0.4095, 0.748], ["S", "4c", 0.1726, 0.6248, 0.2072], ["S", "4c", 0.197, 0.772, 0.6721]], "relaxed_in": "r²SCAN", "starting_structure": "a measured one from the Crystallography Open Database"}, "ground_state": {"method": "r²SCAN", "program": "dft", "energy_above_hull_meV_per_atom": 0, "magnetic_order": "none"}, "notes_on_the_results": {"notes": ["By Löwdin's projections, In's p orbital along the axis of Vzz holds 0.52 electrons, and the two across it 0.51 each on average. These counts move charge from anions to cations, so they compare only between sites with like neighbours, and to about 0.03 electron. In our tests an imbalance of under 0.2 electron followed the gradient poorly."]}, "run_times": {"this_property": ["r²SCAN single point with electric field gradients (11 atoms, 150 k-points): 19 s on 4 vCPUs (AMD EPYC).", "r²SCAN single point (11 atoms, 150 k-points): 34 s on 4 vCPUs (AMD EPYC).", "Together these used 3.5 vCPU-minutes."]}}